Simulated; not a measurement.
{"formula": "Ba2Ag2SeSF2", "space_group": "P4mm", "property": "piezoelectric response", "method": {"name": "r²SCAN, from the Berry phases and stresses of strained cells, the Born charges and the vibrations at Γ, at 0 K", "program": "dft", "known_error": "In our tests of r²SCAN on three crystals like wurtzite, d₃₃ was 2 to 20% from the measured one, and a soft crystal's coefficients, or those whose electrons' and atoms' parts largely cancel, can be much further off."}, "notes": ["The coefficients are the independent ones of one domain, in Voigt's notation, with x along a and y in the plane of a and b. e is for a held strain, and d for a free crystal. Both change sign in the inverted crystal.", "The remaining notes are on the crystal's structure and ground state.", "r²SCAN puts Cu's and Ag's filled d levels too high, so such a compound's gap is typically 0.6 to 1.1 eV too narrow, and can close."], "caution": "Some of these results are doubtful; see the notes after them.", "structure": {"cell": {"a": 4.297, "c": 9.445}, "sites": [["Ag", "2c", 0.5, 0, 0], ["Ba", "1a", 0, 0, 0.3258], ["Ba", "1b", 0.5, 0.5, 0.6508], ["Se", "1a", 0, 0, 0.8144], ["S", "1b", 0.5, 0.5, 0.1718], ["F", "2c", 0.5, 0, 0.4889]], "relaxed_in": "r²SCAN", "starting_structure": "a calculated one from the Open Quantum Materials Database"}, "values": {"largest_longitudinal_e_C_per_m2": 0.08, "largest_longitudinal_d_pC_per_N": 1.1, "largest_shear_d_pC_per_N": 2.6, "size_of_hydrostatic_d_pC_per_N": 0.4, "largest_longitudinal_g_mV_m_per_N": 8.2, "largest_thickness_coupling_k2_percent": 0.1, "largest_shear_thickness_coupling_k2_percent": 0.1, "largest_clamped_film_e31f_C_per_m2": 0.08, "largest_harvesting_figure_GPa": 0.05, "e_C_per_m2": {"e15": 0.08, "e31": 0.04, "e33": 0.0}, "d_pC_per_N": {"d15": 2.6, "d31": 0.6, "d33": -0.8}, "elastic_constants_GPa": {"C11": 102, "C12": 30.3, "C13": 43.3, "C33": 67.6, "C44": 31.1, "C66": 20.4}}, "ground_state": {"method": "r²SCAN", "program": "dft", "energy_above_hull_meV_per_atom": 2, "magnetic_order": "none"}, "notes_on_the_results": {"notes": ["The longitudinal e is largest in size along any direction 55° from c, at +0.08 C/m². Of that, 0.00 comes from the electrons with the atoms held, and +0.08 from the atoms' shifts, to which the vibration at 204 cm⁻¹ (65% S and 19% Se, by kinetic energy) gives +0.13.", "A plate's most nearly longitudinal thickness vibration has a coupling k² of up to 0.1%, with the plate's normal along (x, y, z) = (0.57, 0.57, 0.58). Along it, the static permittivity with the cell held is 14.9, and the stiffness against stretching is 93 GPa. A shear thickness vibration's k² is up to 0.1%, with the normal along any direction normal to c. Its motion is along (x, y, z) = (0.00, 0.00, 1.00) if the normal lies along x, with an e of 0.08 C/m² in size and a stiffness at zero field of 31.1 GPa. The static permittivity along that normal is 16.1.", "In a film that its substrate holds in the plane, the transverse coefficient e₃₁,f, which is the charge on its faces for a stretch in the plane, is up to 0.08 C/m² in size, with the film's normal along (x, y, z) = (0.56, 0.56, 0.60). With that normal, e₃₁,f is −0.08 C/m² for a stretch along (x, y, z) = (−0.43, −0.43, 0.80), against −0.01 for one across that. Of the −0.08, +0.01 comes from the electrons with the atoms held, and −0.09 from the atoms' shifts, to which the vibration at 163 cm⁻¹ (71% S, 14% Se and 11% Ag, by kinetic energy) gives −0.14. The harvesting figure e₃₁,f²/ε is under 0.1 GPa.", "In size, the largest longitudinal d is 1.1 pC/N, along any direction 59° from c. The largest voltage coefficient g of a plate with electrodes on its faces, which is d over the free crystal's permittivity, both along its normal, is 8.2 mV m/N, along any direction 58° from c. The largest shear coefficient of any cut is 2.6 pC/N in size, with the field along any direction normal to c, and the shear in a plane that contains the field. The hydrostatic coefficient, which is the polarisation that an equal pressure on all sides gives, is 0.4 pC/N in size. For a field along the polar axis, in whichever sense gives the larger result, the least of the three principal strain coefficients is −0.6 pC/N. That is no further from zero than its error of 0.8 pC/N, so its sign isn't settled.", "No total e here reaches 0.1 C/m², and two programs' values can differ by 0.02 C/m², so e and the figures that follow from it are rough."]}, "run_times": {"this_property": ["r²SCAN DFPT Γ-point phonons, permittivity and Born charges with their ground state (8 atoms, 100 k-points, further k-points of its own for the field's response): 40 s on 16 vCPUs (Intel Xeon).", "r²SCAN single point with Berry-phase polarisation, 5 runs (8 atoms, 256 k-points): 13 to 30 s each on 4 vCPUs, summing to 1.8 min.", "Together these used 18 vCPU-minutes."]}}